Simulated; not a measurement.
{"film": "amorphous In–Ga–Zn oxide (In:Ga:Zn = 5:1:6)", "defect": "one added H", "method": "Plane-wave PAW DFT in VASP 6.6.1, with the potentials In_d, Ga_d_GW, Zn, O and H, at 450 eV, in a periodic amorphous cell of about 72 metal atoms, made self-consistent at the one k-point (¼, ¼, ¼). Each run begins with a rough one in PBEsol, which in a charged cell gives a BRMIX warning, as it starts from neutral atoms. Every run is a single point at a structure that r²SCAN relaxed in our DFT code, in a cell that a learned potential had quenched. A defect's structure is a minimum from a search about one site. It needn't be the lowest there, nor its charge the stable one. The cell has one defect for about 100 O, and a uniform background cancels any charge. Its O are matched to the perfect film's by the least movement, which also names any vacant site, and a distance from the defect is from the nearest of that site and its H. r²SCAN and LAK are meta-GGAs, and HSE06 is a screened hybrid. A hyperfine coupling, as ESR or ENDOR sees it, is between the cell's one unpaired electron and a nucleus, with the atoms at rest, scalar relativity and no spin–orbit coupling. It has an isotropic (Fermi contact) part and a dipolar one, and its principal values include both. The core's polarisation is included for O, and left out for the metals. The nuclear g-factors are 5.586 for ¹H, −0.758 for ¹⁷O, 1.231 for ¹¹⁵In, 1.344 for ⁶⁹Ga and 0.350 for ⁶⁷Zn, from PySCF's table. An atom's spin is that within its own sphere, so the atoms' spins add up to less than one, and H's small sphere holds only about 37% of a neutral H atom's. The spread is the share of the atoms over which the spin lies, by the participation ratio of their spins' sizes. The pattern's standard deviation is that in field of all the ESR lines together, resolved splittings included, from the couplings of all the cell's In, Ga and H, taken as those isotopes, over all directions, at a g of 2 and in a much greater field. It isn't one line's width, and where one nucleus gives most of it, ESR may see separate lines. In, Ga and Zn count as bonded to O within 2.65, 2.35 and 2.5 Å, and to H within 2.45, 2.2 and 2.25, and H to O within 1.3.", "film's_making": "The film is modelled by 7 cubic, periodic and stoichiometric cells of 162 atoms, with no surface and no hydrogen of their own. A learned potential cooled each from a melt, at 10 K/ps from 1,900 to 700 K, at no pressure. 1 more of this film's cells was dropped for beginning to crystallise. r²SCAN relaxed the cells to zero pressure, though a cube keeps a shear stress of about 1 GPa, and aged them: it put a vacancy (neutral, and +2) or a proton at each O, or a hydride beside each metal atom, relaxed, undid that and relaxed again, and kept any form that was over 0.04 eV lower with no O–O or metal–metal bond. A wider search can still find lower ones. A sputtered or ALD film isn't made so, and its structure may differ.", "known_errors": "Such a form is almost never the stable one, and many sites have none. Of about 2,100, 99% lay over the mean of the two neighbouring charges in HSE06, and a neutral H atom by 1.7 to 3.2 eV. In eight small radicals in r²SCAN, each element's largest principal values were on average within 3% of those of PySCF with all electrons. In another, whose spin lies in a p orbital of O, r²SCAN's isotropic part there was 50% too large, and HSE06's 4%. At a Zn with spin in its d shell, the core's term that is left out can exceed the isotropic coupling. In six defects' cells in r²SCAN, four k-points moved the largest isotropic coupling by at most 3%, though in three the gap closed, so a larger cell, which wasn't tried, might not hold the electron so. LAK's and HSE06's values are at r²SCAN's structure, and would differ at their own. No second code has repeated a film.", "lab_check": "Against the largest principal values at ten nuclei, of interstitial Zn in ZnSe, H in CaF₂, muonium in MgO and the radicals ZnH, GaO and InO, HSE06's median miss was 5%, with eight within 30%, which passes our bars of 15% and three quarters. r²SCAN's was 5%, and LAK's 6%. But the only Ga and In among them, in GaO and InO, were 46 and 68% too small in HSE06, 30 and 44% in r²SCAN, and 10 and 12% in LAK. We found no measured coupling of a vacancy, or in a film.", "series": "Hyperfine couplings: added H atoms in amorphous In–Ga–Zn oxide (In:Ga:Zn = 5:1:6)", "cell": {"name": "cell 6, site 82", "atoms_with_no_defect": "In30 Ga6 Zn36 O90", "side_Å": 12.75, "film's_density_g/cm³": 6.14}, "charge": "0", "hydrogen_is": "H on metal", "about_this_form": ["This form is a minimum in r²SCAN, but not in HSE06. Relaxing it in HSE06 in our DFT code led to another structure, with a move of 1.9 Å and a formation energy about 2.5 eV lower, whose highest electron lies in the conduction band. All values here, HSE06's included, are at r²SCAN's structure."], "electrons": "one fewer than O²⁻, OH⁻, H⁻ and H₂ need, as with a neutral H atom or a hole on O", "energy_over_the_mean_of_the_two_neighbouring_charges'_forms_(at_−1,_the_one_that_was_searched_as_H⁻_on_metal)_in_HSE06_in_dft,_which_is_positive_if_this_form_is_never_the_stable_one_eV": 2.21, "spin's_spread": {"r²SCAN": 0.065, "LAK": 0.065, "HSE06": 0.051}, "atom_with_the_most_spin_in_its_sphere": {"r²SCAN": "H 162", "LAK": "H 162", "HSE06": "H 162"}, "nuclei,_which_are_any_H_and_the_atoms_with_the_most_spin_or_contact_density": [{"nucleus": "¹H of atom 162", "neighbours_(and_how_many_O_each_metal_has)": "Zn at 1.78 Å (4 O), Zn at 1.80 Å (4 O), In at 2.09 Å (4 O); nearest O at 2.27 and 2.37 Å", "spin_in_s,_p_and_d": {"r²SCAN": "0.135 0.001 0.000", "LAK": "0.132 0.001 0.000", "HSE06": "0.173 0.000 0.000"}, "isotropic_coupling_MHz": {"HSE06": 662}, "principal_values_MHz": {"HSE06": [660, 661, 664]}}, {"nucleus": "¹⁷O of atom 115", "neighbours_(and_how_many_O_each_metal_has)": "Zn at 1.93 Å (4 O), Zn at 1.94 Å (4 O), In at 2.17 Å (5 O), In at 2.44 Å (6 O)", "from_the_defect_Å": 2.37, "in_the_perfect_film": "Zn at 1.91 Å (4 O), Zn at 1.91 Å (4 O), In at 2.12 Å (5 O)", "moved_from_there_Å": 0.57, "spin_in_s,_p_and_d": {"r²SCAN": "0.004 0.122 0.000", "LAK": "0.004 0.128 0.000", "HSE06": "0.004 0.127 0.000"}, "isotropic_coupling_MHz": {"HSE06": -23.6}, "principal_values_MHz": {"HSE06": [0.5, 0.7, -72.0]}}, {"nucleus": "¹⁷O of atom 154", "neighbours_(and_how_many_O_each_metal_has)": "Zn at 1.87 Å (4 O), Zn at 1.96 Å (4 O), In at 2.10 Å (5 O); H at 2.27 Å", "from_the_defect_Å": 2.27, "in_the_perfect_film": "Zn at 1.88 Å (4 O), Zn at 1.95 Å (4 O), In at 2.12 Å (5 O)", "moved_from_there_Å": 0.1, "spin_in_s,_p_and_d": {"r²SCAN": "0.003 0.119 0.000", "LAK": "0.004 0.127 0.000", "HSE06": "0.004 0.129 0.000"}, "isotropic_coupling_MHz": {"HSE06": -25.2}, "principal_values_MHz": {"HSE06": [-0.6, -0.9, -74.1]}}, {"nucleus": "⁶⁷Zn of atom 41", "neighbours": "O at 1.94, 1.96, 2.01 and 2.03 Å; H at 1.80 Å; nearest metal Zn at 2.85 Å", "from_the_defect_Å": 1.8, "in_the_perfect_film": "O at 1.91, 1.95, 2.00 and 2.03 Å; nearest metal Zn at 2.80 Å", "moved_from_there_Å": 0.04, "spin_in_s,_p_and_d": {"r²SCAN": "-0.009 -0.006 0.064", "LAK": "-0.010 -0.007 0.068", "HSE06": "-0.011 -0.005 0.054"}, "isotropic_coupling_MHz": {"HSE06": -48.3}, "principal_values_MHz": {"HSE06": [-37.4, -47.9, -59.6]}}, {"nucleus": "⁶⁷Zn of atom 54", "neighbours": "O at 1.94, 1.95, 1.96 and 2.21 Å; H at 1.78 Å; nearest metal Zn at 2.96 Å", "from_the_defect_Å": 1.78, "in_the_perfect_film": "O at 1.93, 1.95, 1.96 and 2.11 Å; nearest metal Zn at 2.91 Å", "moved_from_there_Å": 0.12, "spin_in_s,_p_and_d": {"r²SCAN": "-0.006 0.003 0.047", "LAK": "-0.006 0.002 0.050", "HSE06": "-0.007 0.004 0.042"}, "principal_values_MHz": {"HSE06": [-22.8, -30.4, -42.8]}}, {"nucleus": "¹¹⁵In of atom 13", "neighbours": "O at 2.14, 2.16, 2.16, 2.17 and 2.27 Å; nearest metal Zn at 3.00 Å", "from_the_defect_Å": 3.46, "in_the_perfect_film": "O at 2.12, 2.15, 2.15, 2.18 and 2.34 Å; nearest metal Zn at 2.99 Å", "moved_from_there_Å": 0.17, "spin_in_s,_p_and_d": {"r²SCAN": "-0.002 -0.002 0.000", "LAK": "-0.002 -0.002 0.000", "HSE06": "-0.002 -0.002 0.000"}, "isotropic_coupling_MHz": {"HSE06": -43.9}, "principal_values_MHz": {"HSE06": [-43.6, -43.8, -44.3]}}, {"nucleus": "¹¹⁵In of atom 26", "neighbours": "O at 2.06, 2.08, 2.11 and 2.22 Å; H at 2.09 Å; nearest metal Zn at 3.06 Å", "from_the_defect_Å": 2.09, "in_the_perfect_film": "O at 2.03, 2.08, 2.09, 2.30 and 2.50 Å; nearest metal Zn at 3.14 Å", "moved_from_there_Å": 0.18, "spin_in_s,_p_and_d": {"r²SCAN": "-0.004 -0.001 0.010", "LAK": "-0.004 -0.002 0.009", "HSE06": "-0.007 -0.003 0.012"}, "isotropic_coupling_MHz": {"HSE06": -201}, "principal_values_MHz": {"HSE06": [-184, -208, -211]}}], "ESR_pattern's_standard_deviation_mT": {"whole": {"r²SCAN": 16.8, "LAK": 16.3, "HSE06": 25.2}, "without_the_nucleus_that_adds_most": {"r²SCAN": 12.4, "LAK": 12.4, "HSE06": 14.5}}, "run_times": ["r²SCAN single point with spin, and hyperfine couplings, in VASP (163 atoms): 2,437 s on 16 vCPUs (Intel Xeon).", "LAK single point with spin, and hyperfine couplings, in VASP (163 atoms): 1,836 s on 16 vCPUs (AMD EPYC).", "HSE06 single point with spin, and hyperfine couplings, in VASP (163 atoms): 3,617 s on 32 vCPUs (AMD EPYC)."]}